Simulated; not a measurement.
{"what": "Modifying a surface, as before an etch: added F, on bare Mo(110)", "coverage": "24 F atoms in the cell, which is 28.6 per nm², or 2 for each (1×1) cell of the unreconstructed face", "series": "The coverage changes, through 1, 3, 4, 6, 9, 12, 18 and 24 in the cell.", "method": "Plane-wave PAW DFT in our DFT code, with a smooth cutoff centred on 570 eV, a shifted 4×4 mesh, a dipole correction, and Gaussian smearing of 0.2 eV, extrapolated to zero. Slabs and gases were relaxed in r²SCAN+rVV10. RPBE and rev-vdW-DF2 are single points on the r²SCAN+rVV10 structures and lattice, and of those only rev-vdW-DF2 has dispersion. The cell keeps the untreated lattice, so a modified layer can be strained. Energies have no zero-point, thermal or spin–orbit terms, and none is a barrier. Each slab's energy had a search for lower electronic states, spin-polarised ones included. Each gas is the lowest of a few shapes, in each functional's own lowest spin, which needn't be the measured ground state.", "starting_surface": "Mo₆₀, over 83.9 Å². The slab was cut from the bulk crystal, with 5 atomic layers. The lowest 2 are held at the bulk's places.", "search": "Basin hopping with short anneals, on the learned potentials PET-MAD-XS and PET-MAD-S (1.6), which have no spin, tried 21,357 structures, with the added atoms on the surface, in its bonds and beneath it. From the lowest, 400 more were tried on another learned potential. The lowest structures on like materials, at a neighbouring coverage (after a further search) and with other added elements were also tried here, first on a learned potential. The surface's own atoms could move, but none was added or lost. A structure didn't count if a molecule had come off, if two like added atoms had bonded, if one lay among the held atoms, or if it stood over 6 Å above the starting top. DFT calculated 20 of them and relaxed 11, with PET-MAD-S choosing the optimiser's steps. DFT ranked them without spin, apart from the few that had a search for lower states, and then tried 18 of the others again with spin. The lowest in this cell needn't be the real surface's form, nor one that it can reach.", "known_errors": "This kind's check against measurements passed for structures, and missed for energies and levels. In r²SCAN+rVV10, 25 bond lengths of adatoms on metals, Si and Ge were off by a mean 1.3% (0.03 Å), and the commonest site was right in all 30 layers, though for I on Ni(100) the lowest structure was a rebuilt one, and not the measured overlayer. It overbound H, O, Cl and I on metals by a mean 12% of the bond to the free atom (0.41 eV in 14 cases, against a mark of 8%), and by 28% in the four with a halogen. On those 14, rev-vdW-DF2 erred by 12% and RPBE by 5%. They take the lowest calculated coverage, which can be below the measured one. In r²SCAN+rVV10, eight changes of a work function, ionisation energy or electron affinity were off by a mean 38% (0.51 eV, against a mark of 25%), and 11 of 12 measured signs were right. The largest error was 87% (2.6 eV), for O on diamond, where the search found a rebuilt layer that the real surface needn't have. Against nine measured enthalpies of reactions among main-group gases, the bare electronic energies were off by a mean 2% (0.16 eV) in r²SCAN+rVV10, 8% in RPBE, 5% in rev-vdW-DF2 and 2% in HSE06. Against four of tungsten's fluorides, which also lack spin–orbit coupling, r²SCAN+rVV10 overbound by a mean 7% (0.9 eV). Removal energies haven't been checked against measurements, and aren't etch rates. They can jump by several eV between coverages, with how well the hole heals. Of about 1,600 whose remaining atoms another calculation also reached, a fifth were over 10% lower with the rest in its lowest known form. RPBE's removal energies can be far below the others'. In one test each on Si, TiN and HfO₂, relaxing the slabs in RPBE at its own volume raised them by 1, 5 and 19% (up to 0.65 eV), which closed under a fifth of that difference. A second search, twice as hard and from another seed, ended over 0.05 eV a cell above or below the first in 3 of 78 plain overlayers, and in 33 of 76 rebuilt layers. Those 33 differed by a median 3% of the mean reaction energy (0.04 eV), and four by over 10%. On the same structures and one k-point, VASP differed from our DFT code by a mean 0.7% in both 173 reaction energies (0.01 eV) and 100 removal energies (0.03 eV). Lower structures can still have been missed. A rebuilt layer's shift of levels depends on the structure that its search ended in, which all the methods share. In 76 such layers a second search moved it by a mean 22% (0.24 eV) in r²SCAN+rVV10, and by up to 2 eV, with a change of sign. It moved 78 plain overlayers' shifts by a mean 4%, and seven of those by 0.05 to 0.5 eV. We relaxed two coverages of F on this face again in r²SCAN+rVV10, on a slab with two more free layers. That moved their mean energies from F₂ by under 1%, and their changes of the work function by at most 0.07 eV (3%).", "lowest_structure_in_r²SCAN+rVV10": "Back bonds broken in the cell: 18. Added atoms that lie beneath a neighbour: 6. Atoms other than H, N, O, S and halogens that lie over 1.2 Å from the starting places that they best match: 4 Mo (up to 3.8 Å; 4 lifted by over 1.5 Å, and at most 3.7).", "reaction_energies_eV (negative is downhill)": [{"reaction": "1/2 F₂(g) → F(surface)", "mean_from_the_starting_surface": {"r²SCAN+rVV10": -3.67, "RPBE": -3.07, "rev-vdW-DF2": -3.4}, "methods_on_its_sign": "they agree", "mean_from_18_to_24_in_the_cell": {"r²SCAN+rVV10": -3.13, "RPBE": -2.59, "rev-vdW-DF2": -2.88}}, {"reaction": "F(g) → F(surface)", "mean_from_the_starting_surface": {"r²SCAN+rVV10": -4.53, "RPBE": -4.05, "rev-vdW-DF2": -4.58}, "methods_on_its_sign": "they agree"}, {"reaction": "HF(g) → F(surface) + 1/2 H₂(g)", "mean_from_the_starting_surface": {"r²SCAN+rVV10": -0.85, "RPBE": -0.37, "rev-vdW-DF2": -0.69}, "methods_on_its_sign": "they agree"}], "taking_off_an_atom": {"about": "The energy to take one atom of the surface into the gas, alone or with ligands from within 5 Å. PET-MAD-S ranked up to 12 unlike atoms that have enough within that reach, mostly with only their own and the nearest others, and DFT relaxed what the easiest of those left behind. That had no further search, so each value is an upper bound on its reaction's energy in this cell. A lone atom was taken from a modified site. Bonds and moves are net changes, since a like atom can drop into the hole. Only these products were tried.", "from_this_surface": [{"leaves_as": "MoF₂(g)", "its_unpaired_electrons_in_r²SCAN+rVV10": 4, "energy_eV": {"r²SCAN+rVV10": 3.97, "RPBE": 2.9, "rev-vdW-DF2": 4.42}, "methods_on_the_sign": "they agree", "bonds_cut": {"Mo–F": 2, "Mo–Mo": 1}, "net_bonds_gained_by_the_rest": {"Mo–F": -1}, "its_ligands": "It had 2 of its 2 ligands already.", "atoms_tried": 8, "largest_move_of_the_rest_Å": 2.51}, {"leaves_as": "MoF₄(g)", "its_unpaired_electrons_in_r²SCAN+rVV10": 2, "energy_eV": {"r²SCAN+rVV10": 2.79, "RPBE": 0.8, "rev-vdW-DF2": 2.78}, "methods_on_the_sign": "they agree", "bonds_cut": {"Mo–F": 4, "Mo–Mo": 1}, "net_bonds_gained_by_the_rest": {"Mo–F": -3}, "its_ligands": "It had 4 of its 4 ligands, but by the net change it left 1 of those behind, and took 1 from other atoms.", "atoms_tried": 8, "largest_move_of_the_rest_Å": 3.07}, {"leaves_as": "MoF₆(g)", "its_unpaired_electrons_in_r²SCAN+rVV10": 0, "energy_eV": {"r²SCAN+rVV10": 2.7, "RPBE": 0.17, "rev-vdW-DF2": 2.04}, "methods_on_the_sign": "they agree", "bonds_cut": {"Mo–F": 6, "Mo–Mo": 1}, "net_bonds_gained_by_the_rest": {"Mo–Mo": 1, "Mo–F": -1}, "its_ligands": "It had 4 of its 6 ligands, and took 2 from other atoms.", "atoms_tried": 8, "largest_move_of_the_rest_Å": 3.15}], "from_the_starting_surface": [{"leaves_as": "Mo(g)", "its_unpaired_electrons_in_r²SCAN+rVV10": 6, "energy_eV": {"r²SCAN+rVV10": 7.62, "RPBE": 7.07, "rev-vdW-DF2": 8.24}, "methods_on_the_sign": "they agree", "bonds_cut": {"Mo–Mo": 6}, "atoms_tried": 1, "largest_move_of_the_rest_Å": 0.08}]}, "the_modified_layer": {"about": "All in r²SCAN+rVV10, as means over each group. For the surface's own atoms, two numbers are the values before and after the modification. Bonds are judged by distance. A back bond joins two of the starting surface's atoms, other than H and terminal groups, and counts as broken once it's 25% longer or another atom has gone into it. ICOHP (more negative for a stronger covalent bond, and not a bond energy) and the bond order ICOBI come from our DFT code's own, still provisional projection, and compare only between bonds of the same elements. Bader's charges are left out where their basins are in doubt. Löwdin's depend on the projection, and show only trends.", "added_atoms": [{"atoms": "7 F, bonded to 2 Mo", "height_over_those_Å": 0.75, "Bader_charge_e": -0.68, "Löwdin_charge_e": -0.44, "F–Mo": {"length_Å": 2.053, "range_Å": [1.95, 2.24], "ICOHP_eV": -3.13, "ICOBI": 0.35}}, {"atoms": "7 F, bonded to 1 Mo", "height_over_those_Å": 1.1, "Bader_charge_e": -0.6, "Löwdin_charge_e": -0.4, "F–Mo": {"length_Å": 1.857, "range_Å": [1.83, 1.9], "ICOHP_eV": -5.87, "ICOBI": 0.77}}, {"atoms": "4 F, bonded to 2 Mo, with at least one of those over 0.6 Å above it", "height_over_those_Å": -0.05, "Bader_charge_e": -0.71, "Löwdin_charge_e": -0.5, "F–Mo": {"length_Å": 2.082, "range_Å": [1.95, 2.18], "ICOHP_eV": -3.01, "ICOBI": 0.32}}, {"atoms": "4 F, bonded to 3 Mo", "height_over_those_Å": 1.38, "Bader_charge_e": -0.69, "Löwdin_charge_e": -0.46, "F–Mo": {"length_Å": 2.195, "range_Å": [2.08, 2.48], "ICOHP_eV": -2.03, "ICOBI": 0.21}}, {"atoms": "2 F, bonded to 3 Mo, with at least one of those over 0.6 Å above it", "height_over_those_Å": 0.44, "Bader_charge_e": -0.73, "Löwdin_charge_e": -0.51, "F–Mo": {"length_Å": 2.221, "range_Å": [2.1, 2.37], "ICOHP_eV": -1.96, "ICOBI": 0.2}}], "lowest_and_highest_added_atom_over_the_starting_top_Å": [-0.22, 5.46], "mean_distance_to_the_nearest_like_added_atom_Å": {"F": 2.51}, "the_surface's_atoms": [{"atoms": "3 Mo, bonded to 1 F of the added atoms", "rise_Å": -0.03, "Bader_charge_e": [0.07, 0.19], "change_of_Löwdin_charge_e": 0.12, "back_bonds_an_atom": {"before": 8.0, "kept": 7.0, "broken": 1.0}, "kept_back_bonds": {"to": "Mo", "length_Å": [2.714, 2.721], "ICOHP_eV": [-2.02, -2.04], "ICOBI": [0.491, 0.521]}}, {"atoms": "5 Mo, bonded to 3 F of the added atoms", "rise_Å": -0.02, "Bader_charge_e": [-0.07, 0.69], "change_of_Löwdin_charge_e": 0.56, "back_bonds_an_atom": {"before": 6.0, "kept": 5.6, "broken": 0.4}, "kept_back_bonds": {"to": "Mo", "length_Å": [2.693, 2.709], "ICOHP_eV": [-2.27, -2.13], "ICOBI": [0.629, 0.612]}}, {"atoms": "3 Mo, bonded to 4 F of the added atoms", "rise_Å": 0.07, "Bader_charge_e": [-0.07, 1.07], "change_of_Löwdin_charge_e": 0.81, "back_bonds_an_atom": {"before": 6.0, "kept": 4.0, "broken": 2.0}, "kept_back_bonds": {"to": "Mo", "length_Å": [2.681, 2.668], "ICOHP_eV": [-2.29, -2.23], "ICOBI": [0.639, 0.669]}}, {"atoms": "3 lifted Mo, bonded to 4 F of the added atoms", "rise_Å": 3.4, "Bader_charge_e": [-0.07, 1.9], "change_of_Löwdin_charge_e": 1.35, "back_bonds_an_atom": {"before": 6.0, "kept": 1.0, "broken": 5.0}, "kept_back_bonds": {"to": "Mo", "length_Å": [2.723, 2.213], "ICOHP_eV": [-2.23, -6.67], "ICOBI": [0.604, 2.415]}}, {"atoms": "1 lifted Mo, bonded to 5 F of the added atoms", "rise_Å": 3.3, "Bader_charge_e": [-0.07, 2.01], "change_of_Löwdin_charge_e": 1.41, "back_bonds_an_atom": {"before": 6.0, "kept": 1.0, "broken": 5.0}, "kept_back_bonds": {"to": "Mo", "length_Å": [2.722, 2.21], "ICOHP_eV": [-2.23, -6.71], "ICOBI": [0.604, 2.39]}}], "broken_back_bonds_in_the_cell": 18}, "levels_eV": {"work_function_before_and_after": {"r²SCAN+rVV10": [4.66, 6.83], "RPBE": [4.38, 6.47], "rev-vdW-DF2": [4.78, 6.83]}, "its_change": {"r²SCAN+rVV10": 2.17, "RPBE": 2.09, "rev-vdW-DF2": 2.05}}, "other_structures": {"others_that_r²SCAN+rVV10_relaxed_to_within_0.01_to_0.2_eV_a_cell": 3, "some_with_other_sites_or_bonds (which needn't be the next lowest)": [{"r²SCAN+rVV10_energy_above_this_one_eV_a_cell": 0.13, "added_atoms": "8 F bonded to 2 Mo; 6 F bonded to 1 Mo; 4 F bonded to 3 Mo; 3 F bonded to 2 Mo, with at least one of those over 0.6 Å above it; 3 F bonded to 3 Mo, with at least one of those over 0.6 Å above it. Broken bonds of the surface's own: 18."}]}, "structure": {"about": "Relaxed in r²SCAN+rVV10, in Cartesian Å, and without its 36 deepest atoms.", "cell": [[10.428, 0.0, 0.0], [-3.792, 8.044, 0.0], [0.0, 0.0, 28.0]], "added": ["F -0.80 6.89 16.26", "F 1.93 6.83 16.18", "F 1.56 3.75 15.84", "F 3.94 2.81 15.38", "F 0.35 1.73 14.78", "F -0.64 4.68 14.51", "F 5.20 0.84 14.42", "F 2.59 0.41 14.09", "F 2.26 5.20 13.97", "F 4.19 3.70 12.72", "F 2.12 7.45 12.48", "F -1.09 6.26 12.42", "F 0.78 4.18 12.39", "F 0.47 1.82 12.34", "F 6.12 2.13 12.32", "F 6.79 7.29 12.30", "F 4.27 6.21 12.30", "F 8.32 0.81 12.17", "F 6.52 4.82 12.15", "F 8.73 3.46 12.14", "F 2.92 1.52 11.85", "F 2.85 4.11 10.70", "F 1.09 5.90 10.65", "F 4.64 0.37 10.58"], "others": ["Mo -0.59 6.57 14.47", "Mo 1.59 6.99 14.39", "Mo 1.27 3.20 14.10", "Mo 3.26 2.31 13.74", "Mo 4.74 4.75 10.89", "Mo 6.60 0.71 10.88", "Mo 5.12 7.35 10.85", "Mo -0.52 4.75 10.84", "Mo 6.91 3.28 10.80", "Mo -2.74 6.18 10.79", "Mo -0.88 2.11 10.76", "Mo 1.33 0.74 10.71", "Mo 6.16 5.37 8.72", "Mo 8.05 1.34 8.70", "Mo 3.33 4.02 8.69", "Mo 8.52 4.04 8.69", "Mo 3.79 6.70 8.68", "Mo 0.46 2.72 8.67", "Mo 5.66 2.69 8.67", "Mo -1.44 6.71 8.65", "Mo 0.92 5.37 8.65", "Mo 10.40 0.00 8.64", "Mo 2.79 1.34 8.63", "Mo 5.23 0.01 8.62"]}, "run_times": ["r²SCAN+rVV10 relaxation of the starting surface in our DFT code, with other functionals' single points (60 atoms): 2,404 s on 16 vCPUs (AMD EPYC).", "r²SCAN+rVV10 relaxations of a gas in our DFT code, with other functionals' single points, 8 runs (1 to 7 atoms): 29 to 6,046 s each on 8 vCPUs (AMD EPYC, Intel Xeon).", "relaxations with the treatment undone, on the learned potential PET-MAD-S (1.6): 23 s on 32 vCPUs (Intel Xeon).", "r²SCAN+rVV10 relaxations of the surfaces that products leave behind, in our DFT code, with other functionals' single points (59 atoms): 1,392 s on 32 vCPUs (AMD EPYC).", "basin hopping on the learned potentials PET-MAD-XS and PET-MAD-S (1.6), 3 runs (84 atoms): 1,741 to 2,636 s each on 16 vCPUs (AMD EPYC, Intel Xeon).", "random changes to structures, with no calculation, 2 runs: 7 to 11 s each on 4 vCPUs (AMD EPYC).", "relaxations with a learned potential, and not DFT, 4 runs (84 atoms): 3 to 38 s each on one shared H100.", "r²SCAN+rVV10 relaxations of a coverage's candidates in our DFT code, with other functionals' single points, 2 runs (84 atoms): 8,183 to 10,487 s each on 32 vCPUs (AMD EPYC, Intel Xeon).", "r²SCAN+rVV10 relaxations of the surfaces that products leave behind, in our DFT code, with other functionals' single points (77 atoms): 9,805 s on 60 vCPUs (AMD EPYC).", "a look for atoms to remove, on the learned potential PET-MAD-S (1.6): 64 s on 32 vCPUs (AMD EPYC 9755)."]}